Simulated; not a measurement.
{"formula": "CdSc2Se4", "space_group": "Fd-3m", "property": "point defect", "of": {"defect": "Cd vacancy"}, "method": {"name": "r²SCAN+rVV10 supercell at one k-point, searched from several starting structures in PBEsol, corrected for its size, and set against HSE06's band edges", "program": "VASP 6.6.1, with our DFT code for the band edges and the permittivity, and pydefect 0.10.1 for the correction"}, "notes": ["Charges from +2 to −2 were calculated, in a supercell of 56 atoms whose images lie 11.2 Å apart. There, at one mean-value k-point, away from Γ, VASP relaxed 27 defect structures with PBEsol, and then, with r²SCAN+rVV10, the best at each charge that the defect held. A relaxation stops, often at its first step in the second functional, once it is predicted to gain under 4 meV more in the first or 8 meV in the second, and that gain is counted. One that runs out of steps may have up to 50 meV left. The size correction (after Kumagai and Oba) uses a static permittivity of 15.5."], "caution": "Some of these results are doubtful; see the notes after them.", "values": {"host_band_gap_eV": 1.36, "stable_charges": [2, -2], "further_charges_may_be_stable": true, "transition_levels": [{"charges": "+2/-2", "above_valence_band_eV": 0.23, "below_conduction_band_eV": 1.13}], "formation_energy_with_fermi_level_at_valence_band_top_eV": {"+2": 1.49, "+1": 2.54, "-2": 2.39}, "formation_energy_with_fermi_level_in_mid_gap_eV": 1.04, "growth_for_these_energies": {"favours_the_defect": "most", "chemical_potentials_from_elements_at_0_K_eV": {"Cd": -1.47}, "in_equilibrium_with": ["elemental Se", "solid Sc₂Se₃ from the Materials Project"]}, "opposite_growth": {"chemical_potentials_from_elements_at_0_K_eV": {"Cd": 0.0}, "in_equilibrium_with": ["elemental Cd"], "adds_to_formation_energy_eV": 1.47}}, "structure": {"origin_choice": 2, "cell": {"a": 11.229}, "sites": [["Cd", "8a", 0.125, 0.125, 0.125], ["Sc", "16d", 0.5, 0.5, 0.5], ["Se", "32e", 0.2596, 0.2596, 0.2596]], "relaxed_in": "r²SCAN+rVV10", "starting_structure": "a calculated one from the Materials Project"}, "ground_state": {"method": "r²SCAN+rVV10", "program": "our DFT code", "energy_above_hull_meV_per_atom": 0, "magnetic_order": "none"}, "notes_on_the_results": {"notes": ["Aligned by the mean electrostatic potential, HSE06's valence-band top lies 0.23 eV below r²SCAN+rVV10's, and its conduction-band bottom 0.27 eV above r²SCAN+rVV10's, whose gap is 0.86 eV with the supercell's settings. Unless it is said below, a deep level stays put while those edges move, so its depth changes by that edge's shift.", "The level (+2/−2) takes more than one electron at once (negative U), and there the charge +1 lies 0.83 eV higher, 0 lies 0.23 eV higher by a hydrogen-like estimate and −1 lies 0.05 eV higher by a hydrogen-like estimate.", "At a charge of −2, its 4 nearest Se (at first 2.62 Å away) move about 0.1 Å inwards. At a charge of +2, one Se atom nearby moves 3.3 Å, into the empty site, and then has 3 Se at 2.53 Å.", "At a charge of 0 it or the atoms near it can rearrange, but the best such structure that was found misses being stable by 0.79 eV where it comes nearest: one Se atom nearby moves 1.4 Å towards the site, and then has 1 Se at 2.43 Å and 1 Sc at 2.78 Å.", "At a charge of 0 or above, the vacancy's holes can bond the anions around it in many ways. So further starting structures brought those anions together, or moved one towards the empty site. The most promising new structures, if any, were also relaxed in r²SCAN+rVV10, and count where it finds them clearly lower. A still lower one isn't ruled out. That near the valence-band top, and at so high a charge, (+2/−2) may not lie in the gap at all, given the error of the correction for the cell's size.", "With the Fermi level less than 0.16 eV below the conduction-band bottom its energy is below zero, so it would form until it had pushed the Fermi level back.", "At a charge of +2 it has in effect become Se on Cd's site beside a vacancy of Se. No barrier to that change was calculated, so a plain vacancy may persist, with other levels. Only the nearest neighbours are listed, so longer bonds may be left out.", "The remaining notes are on the crystal's structure and ground state.", "At its size, the gap in r²SCAN+rVV10 is typically 20 to 40% too narrow, by our tests, and can be under half the real one."], "on_the_method": {"known_error": "This sort of defect wasn't checked systematically, but donors' levels deeper than 0.1 eV were 0.4 eV from measured ones on average, and anion vacancies' 0.6 eV; formation energies were 0.5 eV off for Schottky and Frenkel pairs, nearly all in halides, and a like calculation of neutral oxygen vacancies was 0.8 eV off."}}, "run_times": {"this_property": ["Our DFT code, r²SCAN single point, 2 runs (14 atoms): 6 s (3×3×3 k-mesh) and 10 s (5×5×5 k-mesh) on 4 vCPUs (AMD EPYC).", "Our DFT code, r²SCAN single point with band energies, 2 runs (14 atoms, 4×4×4 k-mesh): 10 s (bands at 2 k-points) and 20 s (bands at 32 k-points) on 4 vCPUs (AMD EPYC).", "Our DFT code, HSE06 single point (14 atoms, 4×4×4 k-mesh): 33 s on 16 vCPUs (AMD EPYC 9R45).", "Our DFT code, r²SCAN single point with band energies (14 atoms, 4×4×4 k-mesh, bands at 4 k-points): 5 s on 4 vCPUs (AMD EPYC 9R45).", "Our DFT code, r²SCAN DFPT Γ-point phonons, permittivity and Born charges with their ground state (14 atoms, 4×4×4 k-mesh, 6×6×6 k-mesh for the density and further k-points of its own for the field's response): 2.4 min on 4 vCPUs (Intel Xeon 6975P-C).", "pydefect, finite-size charge corrections, 26 runs: 1 to 3 s each on 4 vCPUs, summing to 51 s.", "Its runs, timed or not, include those on the perfect crystal, and any on an element, but not those behind its hull of competing phases."]}}